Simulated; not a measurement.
{"formula": "InAl3As4", "space_group": "P-43m", "property": "a dopant's or impurity's charge states, levels and formation energy", "of": {"defect": "Er on In's site"}, "series": ["Guests on In's site in InAl3As4 (P-43m)", "Er on In's site in different crystals"], "results": {"r²SCAN": {"method": {"name": "r²SCAN supercell at one k-point, searched from several starting structures in PBEsol, corrected for its size, and set against HSE06's band edges, with the energies of the states that are stable or nearly so from a larger supercell of 96 atoms, with the 4f electrons of Er held in the core, as many as Er³⁺ has", "program": "VASP 6.6.1 for the supercells and the alignment of the band edges, and our DFT code for the host's permittivities, gap in HSE06 and competing phases, with our own scripts for the search, the relaxations and the size correction", "known_error": "As it's run here, against 16 measured levels of s and p elements on a site (12 in Si or Ge), this method was 0.09 eV off on average, or 7% of the gap (34% at worst), where guessing mid-gap is 31% off. That passed our mark. It gave no value for 2 more. The tests of the method as it's run here weren't blind: the calculation, and our rules for which values count, were refined after results on those cases had been seen, though nothing was fitted to them. Any level at which the 4f shell of Er gains or loses an electron is missing, and so is any charge that needs one. Formation energies were checked only for 8 interstitial 3d metals in Si, and were 0.43 eV (16%) from measured ones on average, and mostly too low.", "formation_energies": "They are VASP's, all raised by 0.04 eV, which is our DFT code's difference from it on single points at a charge of 0, each with its own elements. That is because VASP's PAW files here are lighter."}, "values": {"host_band_gap_in_HSE06_eV": 2.15, "stable_charges": [0], "transition_levels": [], "formation_energy_with_fermi_level_at_valence_band_top_eV": {"+1": 2.35, "0": 1.9, "-1": 4.47}, "formation_energy_with_fermi_level_in_mid_gap_eV": 1.9, "growth_for_these_energies": {"favours_the_defect": "most", "chemical_potentials_from_elements_at_0_K_eV": {"Er": -2.74, "In": 0.0}, "in_equilibrium_with": ["the phases into which the crystal would decompose, in its place", "solid InAs from the Materials Project", "solid ErAs from the Materials Project"]}}, "bader_charges": {"method": "Bader's partition of r²SCAN's density in our DFT code, on VASP's structures and spins, in units of e. They are usually much smaller than formal charges.", "by_the_cell's_charge": {"0": {"guest": 1.72, "atom_that_it_replaces": 0.83, "nearest_neighbours": [{"element": "As", "count": 4, "mean_charge": -2.0, "in_the_perfect_crystal": -1.78}]}}}, "second_code": {"method": "Our DFT code repeated the stable states in r²SCAN as single points on VASP's structures and spins, with its own PAW files and its own energies of the elements. It then searched each for a lower electronic state, with the spin free and the atoms held. The structures, the band edges, any change in a larger supercell and any hydrogen-like estimate are taken from the first calculation, so those aren't checked.", "formation_energy_from_the_elements_in_mid_gap": {"VASP_eV": -0.88, "dft_eV": -0.84, "difference_as_percent": 4.7}, "search_by_charge": {"0": "It found no state more than 0.05 eV lower."}}}, "HSE06": {"method": {"name": "HSE06 supercell at one k-point, with the atoms relaxed from where r²SCAN left them after a search in PBEsol, and corrected for its size, with r²SCAN's changes of energy in a larger supercell of 96 atoms, with the 4f electrons of Er held in the core, as many as Er³⁺ has", "program": "Our DFT code, after the semilocal runs in VASP 6.6.1, with our own scripts for the search, the relaxations and the size correction", "known_error": "As it's run here, against 18 measured levels of s and p elements on a site (13 in Si or Ge), this method was 0.08 eV off on average, or 9% of the gap (36% at worst), and mostly too high, where guessing mid-gap is 32% off. That passed our mark. The tests of the method as it's run here weren't blind: the calculation, and our rules for which values count, were refined after results on those cases had been seen, though nothing was fitted to them. Any level at which the 4f shell of Er gains or loses an electron is missing, and so is any charge that needs one."}, "values": {"host_band_gap_eV": 2.15, "stable_charges": [0], "transition_levels": []}}, "DD-RSH-CAM": {"method": {"name": "DD-RSH-CAM supercell at one k-point, with the atoms relaxed from where r²SCAN left them after a search in PBEsol, and corrected for its size, with r²SCAN's changes of energy in a larger supercell of 96 atoms, with the 4f electrons of Er held in the core, as many as Er³⁺ has", "program": "Our DFT code, after the semilocal runs in VASP 6.6.1, with our own scripts for the search, the relaxations and the size correction", "known_error": "As it's run here, against 16 measured levels of s and p elements on a site (13 in Si or Ge), this method was 0.10 eV off on average, or 10% of the gap (42% at worst), and mostly too high, where guessing mid-gap is 31% off. That passed our mark. It gave no value for 2 more. The tests of the method as it's run here weren't blind: the calculation, and our rules for which values count, were refined after results on those cases had been seen, though nothing was fitted to them. Any level at which the 4f shell of Er gains or loses an electron is missing, and so is any charge that needs one."}, "values": {"host_band_gap_eV": 2.26, "stable_charges": [0], "transition_levels": []}}}, "agreement": "The functionals r²SCAN, HSE06 and DD-RSH-CAM agree that this defect stays neutral, with no donor or acceptor level. These results aren't independent: the hybrids start from r²SCAN's structures and spins, or from each other's, and try no other charge, and r²SCAN takes HSE06's band edges.", "formation_energy_from_the_elements_in_mid_gap": {"about": "The guest comes from its element at 0 K, and any atom that it replaces returns to its own, so no compound limits their chemical potentials. The Fermi level is in the middle of HSE06's gap, and each method has its own lowest charge there. The elements have r²SCAN's structures and magnetic orders in each method, but for weak moments and moves worth under 0.05 eV, and any change that r²SCAN found in a larger supercell is added in each. Unless it's noted otherwise, the r²SCAN and rev-vdW-DF2 values are VASP's, shifted by our DFT code's difference from it on single points in r²SCAN. The HSE06 value comes from the same code and supercells as its levels, with no dispersion forces. The rev-vdW-DF2 value comes from single points in VASP on r²SCAN's structures and spins, at each charge within 0.5 eV of the lowest in r²SCAN. HSE06's and rev-vdW-DF2's formation energies haven't been checked against measurements. The 4f electrons of Er are held in the core, in the metal too, which may move all these values alike by some tenths of an eV.", "r²SCAN": {"program": "VASP, shifted towards our DFT code", "charge": 0, "energy_eV": -0.84}, "HSE06": {"program": "our DFT code", "charge": 0, "energy_eV": -0.83, "by_charge_with_fermi_level_at_valence_band_top_eV": {"0": -0.83}}, "rev-vdW-DF2": {"program": "VASP, shifted towards our DFT code", "charge": 0, "energy_eV": -0.65}, "agreement": {"on_the_sign": "they agree", "spread_eV": 0.19, "spread_as_percent_of_the_mean_size": 25}}, "explaining_quantities": {"about": "These are for the first supercell, and the charges that came out stable, except those whose energy is only an estimate. Each functional relaxes from the last one's structure, and stops once it's predicted to gain under 8 meV more (16 in r²SCAN, after its first step), so distances may be a few hundredths of an Å off its own minimum, or still the last one's. One k-point can split bonds that should be equal, by as much as 6% for a soft centre in a narrow gap, and so a splitting of that size doesn't show a real distortion. A guest's move off its site may be false too. Orbitals are Kohn–Sham ones at the supercell's one k-point, which misses the band edges, and count from that functional's own valence-band top with no correction for the cell's charge, so they aren't transition levels. The nearest atoms needn't all be bonded.", "host_band_edges_on_r²SCAN's_structure_with_the_mean_potentials_aligned": {"r²SCAN": {"valence_band_top_eV": 0.0, "conduction_band_bottom_eV": 1.87}, "HSE06": {"valence_band_top_eV": -0.21, "conduction_band_bottom_eV": 1.94}}, "host_static_permittivity_in_r²SCAN_principal_values": [11.2, 11.2, 11.2], "r²SCAN": {"moments_and_shares": "within VASP's atomic spheres", "nearest_atoms_of_the_replaced_atom_Å": {"As": [2.61, 2.61, 2.61, 2.61]}, "by_charge": {"0": {"no_atom_moved_in_this_functional": true, "nearest_atoms_Å": {"As": [2.68, 2.69, 2.69, 2.69]}, "guest_off_its_site_Å": 0.03, "largest_move_of_a_host_atom_Å": 0.09, "the_cell's_moment_μB": 0, "highest_filled_orbital": {"eV": -0.41, "percent_on_the_guest": 15}, "lowest_empty_orbital": {"eV": 2.22, "percent_on_the_guest": 20}}}}, "HSE06": {"moments_and_shares": "Hirshfeld's and Voronoi's, in our DFT code", "nearest_atoms_of_the_replaced_atom_Å": {"As": [2.6, 2.6, 2.6, 2.6]}, "by_charge": {"0": {"nearest_atoms_Å": {"As": [2.71, 2.71, 2.71, 2.71]}, "guest_off_its_site_Å": 0.02, "largest_move_of_a_host_atom_Å": 0.12, "the_cell's_moment_μB": 0, "highest_filled_orbital": {"eV": -0.46, "percent_on_the_guest": 5}, "lowest_empty_orbital": {"eV": 2.51, "percent_on_the_guest": 7}}}}, "DD-RSH-CAM": {"moments_and_shares": "Hirshfeld's and Voronoi's, in our DFT code", "nearest_atoms_of_the_replaced_atom_Å": {"As": [2.61, 2.61, 2.61, 2.61]}, "by_charge": {"0": {"nearest_atoms_Å": {"As": [2.72, 2.72, 2.72, 2.72]}, "guest_off_its_site_Å": 0.02, "largest_move_of_a_host_atom_Å": 0.12, "the_cell's_moment_μB": 0, "highest_filled_orbital": {"eV": -0.45, "percent_on_the_guest": 5}, "lowest_empty_orbital": {"eV": 2.6, "percent_on_the_guest": 7}}}}}, "structure": {"host": {"relaxed_in": "r²SCAN", "relaxed_by": "our DFT code", "cell": {"a": 5.781}, "sites": [["In", "1a", 0, 0, 0], ["Al", "3c", 0, 0.5, 0.5], ["As", "4e", 0.2605, 0.2605, 0.2605]], "starting_structure": "an ordered model of a disordered alloy, made by putting other elements into a structure from the Materials Project or the Crystallography Open Database and relaxing it with the learned potential PET-OMat"}, "defect_in_r²SCAN": {"supercell_vectors_Å": [[-5.781, -5.781, 5.781], [-5.781, 5.781, 5.781], [-5.781, 0.0, -11.561]], "the_16_nearest_atoms_from_the_guest_by_charge_Å": {"0": [["As", 1.57, 1.53, 1.55], ["As", -1.55, 1.53, -1.57], ["As", -1.54, -1.59, 1.53], ["As", 1.54, -1.58, -1.55], ["Al", 0.01, 2.89, 2.9], ["Al", -2.9, -0.04, 2.89], ["Al", -2.91, 2.88, -0.02], ["Al", 0.0, 2.89, -2.92], ["Al", 2.92, 2.88, 0.0], ["Al", 2.91, -0.02, 2.9], ["Al", 2.91, -0.04, -2.91], ["Al", -2.9, -0.02, -2.92], ["Al", 0.0, -2.94, 2.9], ["Al", -2.9, -2.94, 0.0], ["Al", 2.91, -2.94, -0.02], ["Al", 0.01, -2.94, -2.92]]}}}, "notes": {"on all the methods": ["Charges from +2 to −2 were calculated, in a supercell of 48 atoms whose images lie 10.0 Å apart. There, at one mean-value k-point, away from Γ, VASP relaxed 36 defect structures with PBEsol, and then, with r²SCAN, the best at each charge that the defect held. A relaxation stops, often at its first step in the second functional, once it is predicted to gain under 4 meV more in the first or 8 meV in the second (16 after its first step), and that gain is counted. One that runs out of steps may have up to 50 meV left. The size correction (after Kumagai and Oba) uses a static permittivity of 11.2. Of the structures in PBEsol, 20 began from random distortions, at charges of +1, 0 and −1, and two of these came to no usable end. Where PBEsol left other forms near the best there, the lowest few were relaxed in r²SCAN too. That stage found no clearly lower state that is counted.", "The 4f electrons of Er are held in the core, so any band edge, level or trapping that they would bring is left out.", "An electron that might trap itself beside it wasn't sought.", "Only the nearest neighbours are listed, so longer bonds may be left out.", "Every value leaves out spin–orbit coupling, which in r²SCAN narrows the host's gap by 0.10 eV (5%).", "The host was relaxed with its symmetry kept. On a coarser k-mesh that both codes took, VASP's gap with the supercell's PAW files differs from our DFT code's in HSE06 by +0.001 eV (+0.0%), and in DD-RSH-CAM by +0.015 eV (+0.7%).", "DD-RSH-CAM's share of exact exchange comes from the electronic permittivity in r²SCAN, and wasn't made self-consistent. Fitted to the screening in the random-phase approximation on r²SCAN's bands, its inverse range is 1.19 Å⁻¹.", "The search can still miss a lower structure. In 91 settled defects of a random sample, twelve further random starting structures at each charge that they held lowered the least energy at some Fermi level by over 0.1 eV in 11, in r²SCAN's first supercell. The median of those falls was 0.4 eV (17% of the gap), and the largest 1.9 eV. Counting unstable charges too, 27 of 424 states fell by over 0.1 eV. This record's values include no such further random structures.", "To scale any error here, 0.1 eV is 4.6% of this crystal's gap in HSE06. The tests and other runs of ours that the methods' notes cite mostly used earlier builds of the programs."], "on r²SCAN": ["Aligned by the mean electrostatic potential, HSE06's valence-band top lies 0.21 eV below r²SCAN's, and its conduction-band bottom 0.07 eV above r²SCAN's, whose gap is 1.87 eV with the supercell's settings. Unless it is said below, a deep level stays put while those edges move, so its depth changes by that edge's shift.", "With r²SCAN, VASP also relaxed the states that are stable or nearly so in a larger supercell, of 96 atoms whose images lie 14.2 Å apart, and corrected them likewise. That changed their energies by 0.00 eV at 0. The results include those changes, while the structures are the first cell's. Any other charge takes the change of the nearest one that was repeated. Counting from the valence-band top, the first cell alone gave no level in the gap.", "The defect is neutral at every Fermi level, with no level in the gap. No positive state was found to be stable in the gap (though the crossing (+1/0) lies only 0.45 eV inside the valence band). No negative state was found to be stable in the gap (though the crossing (0/−1) lies only 0.41 eV inside the conduction band).", "At a charge of 0, it has 4 As at 2.69 Å, where In had 4 As at 2.61 Å.", "These energies put the crystal 11 meV per atom above its competing phases of other formulas, which is within the functional's error, so it is taken as level with them, which narrows the chemical potentials' range or fixes them.", "With the Fermi level at the valence-band top, the formation energy is 3.03 eV at a charge of +2 and 7.25 eV at −2. By these runs those charges are never stable, and in a larger cell the defect may not keep them.", "At a charge of +1 and −1, where it isn't stable, the last carriers may be the band's own, which only so small a cell holds near the defect.", "The chemical potentials rest on energies at 0 K in r²SCAN, by our DFT code, of the elements, the host and any competing phases, each relaxed within its symmetry and searched for lower magnetic states in small cells. Those phases were picked from lists of known and predicted crystals by earlier calculations and learned potentials' estimates, so one may have been missed. Unmeasured cells that seem to be only the host with a little of the guest weren't counted.", "The formation energy depends only on the difference between the two chemical potentials, and other pairs may give the same.", "In our DFT code's runs too the 4f electrons of Er were held in the core, which can put a potential that is counted from the metal some tenths of an eV off."], "on HSE06": ["Our DFT code then relaxed the perfect cell and five of the defect's structures in HSE06, on the same lattice. The perfect cell's atoms moved by up to 0.01 Å, which gained 0.00 eV, and the defect's structures were given the same moves beforehand. The valence-band top and the gap of 2.15 eV are HSE06's by our DFT code for the crystal's own cell, whose atoms were relaxed likewise, but on a k-mesh and with its symmetry kept. That hardly changed the gap.", "At each structure's end our DFT code searched for a lower electronic state, with the net spin free. The atoms were held in that search, so it can miss a state that is lower only once they have moved. For the states that count it found none more than 0.03 eV lower.", "With r²SCAN, VASP also relaxed the states that are stable or nearly so in a larger supercell, of 96 atoms whose images lie 14.2 Å apart, and corrected them likewise. That changed their energies by 0.00 eV at 0. HSE06 wasn't run in that cell, and its energies at those charges are given the same changes. Any other charge takes the change of the nearest one that was repeated.", "The defect is neutral at every Fermi level, with no level found in the gap. No positive state was found to be stable in the gap (though the crossing (+1/0) lies only 0.35 eV inside the valence band). No negative state was found to be stable in the gap (though the crossing (0/−1) lies only 0.32 eV inside the conduction band).", "Counting from the valence-band top, the study from r²SCAN's energies, in the same gap, has no level in the gap.", "At a charge of 0, it has 4 As at 2.71 Å, where In had 4 As at 2.60 Å.", "The defect's own relaxation in HSE06 gained 0.01 eV at +2, 0.04 eV at +1, 0.02 eV at 0, 0.01 eV at −1 and 0.01 eV at −2."], "on DD-RSH-CAM": ["Our DFT code then relaxed the perfect cell and five of the defect's structures in DD-RSH-CAM, on the same lattice. The perfect cell's atoms hardly moved. The valence-band top and the gap of 2.26 eV are DD-RSH-CAM's by our DFT code for the crystal's own cell, whose atoms were relaxed likewise, but on a k-mesh and with its symmetry kept. That hardly changed the gap. DD-RSH-CAM's share of exact exchange falls from 100% at short range to 11% at long range, which is the inverse of the crystal's electronic permittivity, and is half way between at 0.4 Å.", "At each structure's end our DFT code searched for a lower electronic state, with the net spin free. The atoms were held in that search, so it can miss a state that is lower only once they have moved. For the states that count it found none more than 0.03 eV lower.", "With r²SCAN, VASP also relaxed the states that are stable or nearly so in a larger supercell, of 96 atoms whose images lie 14.2 Å apart, and corrected them likewise. That changed their energies by 0.00 eV at 0. DD-RSH-CAM wasn't run in that cell, and its energies at those charges are given the same changes. Any other charge takes the change of the nearest one that was repeated.", "The defect is neutral at every Fermi level, with no level found in the gap. No positive state was found to be stable in the gap (though the crossing (+1/0) lies only 0.25 eV inside the valence band). No negative state was found to be stable in the gap (though the crossing (0/−1) lies only 0.22 eV inside the conduction band).", "Counting from the valence-band top, the study from r²SCAN's energies, in HSE06's gap of 2.2 eV, has no level in the gap.", "At a charge of 0, it has 4 As at 2.72 Å, where In had 4 As at 2.61 Å.", "The defect's own relaxation in DD-RSH-CAM gained 0.01 eV at +2, 0.02 eV at +1, 0.02 eV at 0, 0.00 eV at −1 and 0.01 eV at −2."]}, "run_times": ["HSE06 single point, with a search for lower states, in our DFT code (48 atoms): 688 s on 8 vCPUs (Intel Xeon).", "HSE06 relaxation, with a search for lower states, in our DFT code, 6 runs (48 atoms): 333 to 1,171 s each on 8 vCPUs (AMD EPYC, Intel Xeon).", "HSE06 band edges of the host in our DFT code, 2 runs (8 atoms): 19 to 20 s each on 16 vCPUs (Intel Xeon).", "HSE06 relaxation of the host's own cell in our DFT code (8 atoms): 13 s on 8 vCPUs (AMD EPYC).", "DD-RSH-CAM single point, with a search for lower states, in our DFT code (48 atoms): 618 s on 8 vCPUs (Intel Xeon).", "DD-RSH-CAM relaxation, with a search for lower states, in our DFT code, 6 runs (48 atoms): 112 to 964 s each on 8 vCPUs (AMD EPYC, Intel Xeon).", "DD-RSH-CAM band edges of the host in our DFT code, 2 runs (8 atoms): 24 to 26 s each on 16 vCPUs (Intel Xeon).", "DD-RSH-CAM relaxation of the host's own cell in our DFT code (8 atoms): 19 s on 8 vCPUs (AMD EPYC).", "HSE06 single point of a reference in our DFT code, 2 runs (1 to 2 atoms): 21 to 26 s each on 8 vCPUs (AMD EPYC).", "r²SCAN single point, with a search for lower states, in our DFT code, 2 runs (48 atoms): 41 to 106 s each on 8 vCPUs (AMD EPYC, Intel Xeon).", "r²SCAN single point of a reference in our DFT code, 2 runs (1 to 2 atoms): 5 s each on 8 vCPUs (AMD EPYC)."]}